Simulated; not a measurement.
{"formula": "ScIn2Br5", "space_group": "C2/c", "property": "electric field gradients and quadrupole couplings", "method": {"name": "r²SCAN+rVV10", "program": "dft", "known_error": "In our tests on 74 crystals, 83 quadrupole couplings of various elements lay typically 10% from the measured ones, and within 25% four times in five, though small ones can be far off."}, "notes": ["The gradients are for atoms at rest. Vzz is the tensor's principal value of largest size. A coupling is the size of eQVzz/h, for the isotope's tabulated quadrupole moment Q (Stone, IAEA, INDC(NDS)-0833, 2021). A site's number counts its element's sites in the structure's order.", "Spin–orbit coupling is left out, which can move the gradients at and beside In. In our tests it moved some heavy elements' by next to nothing, and Bi's in Bi₂Se₃ by over half.", "The remaining notes are on the crystal's structure and ground state.", "The gap of a halide in r²SCAN+rVV10 is typically 25 to 35% too narrow, by our tests."], "caution": "Some of these results are doubtful; see the notes after them.", "values": {"sites": {"Sc": {"Vzz_1e21_V_per_m2": 2.67, "asymmetry": 0.77, "isotope": "45Sc", "quadrupole_coupling_size_MHz": 14.2, "highest_NQR_line_MHz": 2.85}, "In": {"Vzz_1e21_V_per_m2": -3.81, "asymmetry": 0.93, "isotope": "115In", "quadrupole_coupling_size_MHz": 71.1, "highest_NQR_line_MHz": 11.0}, "Br1": {"Vzz_1e21_V_per_m2": 14.1, "asymmetry": 0.19, "Vzz_axis": "at 25° to its shortest bond (to Sc)", "isotope": "79Br", "quadrupole_coupling_size_MHz": 105, "highest_NQR_line_MHz": 52.9}, "Br2": {"Vzz_1e21_V_per_m2": -12.3, "asymmetry": 0.66, "Vzz_axis": "at 85° to its shortest bond (to Sc)", "isotope": "79Br", "quadrupole_coupling_size_MHz": 92.0, "highest_NQR_line_MHz": 49.3}, "Br3": {"Vzz_1e21_V_per_m2": 9.23, "asymmetry": 0.67, "Vzz_axis": "at 16° to its shortest bond (to Sc)", "isotope": "79Br", "quadrupole_coupling_size_MHz": 68.9, "highest_NQR_line_MHz": 36.9}}}, "structure": {"cell": {"a": 17.135, "b": 6.817, "c": 9.832, "beta": 121.86}, "sites": [["Sc", "4a", 0, 0, 0], ["In", "8f", 0.1845, 0.5581, 0.5088], ["Br", "4e", 0, 0.8329, 0.25], ["Br", "8f", 0.074, 0.3198, 0.1609], ["Br", "8f", 0.1671, 0.1419, 0.6115]], "relaxed_in": "r²SCAN+rVV10", "starting_structure": "a calculated one from the Alexandria database"}, "ground_state": {"method": "r²SCAN+rVV10", "program": "dft", "energy_above_hull_meV_per_atom": 15, "magnetic_order": "none"}, "notes_on_the_results": {"notes": ["By Löwdin's projections, Br1's p orbital along the axis of Vzz holds 1.73 electrons, and the two across it 1.83 each on average; Br2's p orbital along the axis of Vzz holds 1.88 electrons, and the two across it 1.76 each on average; Br3's p orbital along the axis of Vzz holds 1.74 electrons, and the two across it 1.82 each on average. These counts move charge from anions to cations, so they compare only between sites with like neighbours, and to about 0.03 electron. In our tests an imbalance of under 0.2 electron followed the gradient poorly.", "Where the asymmetry is near 1, Vzz's sign and axis say little.", "The remaining notes are on the crystal's structure and ground state.", "The crystal's relaxation moved far from the starting structure."]}, "run_times": {"this_property": ["r²SCAN+rVV10 single point with electric field gradients (16 atoms, 100 k-points): 10 s on 16 vCPUs (AMD EPYC).", "r²SCAN+rVV10 single point (16 atoms, 100 k-points): 19 s on 16 vCPUs (Intel Xeon).", "Together these used 7.7 vCPU-minutes."]}}